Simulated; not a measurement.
{"formula": "La2SnBr8", "space_group": "C2/m", "property": "refractive index and optical absorption", "method": {"name": "r²SCAN+rVV10 by independent particles, moved to HSE06's gap, without excitons, local fields, phonons or spin–orbit coupling", "program": "dft", "known_error": "In our tests on 54 crystals with direct gaps over 1.2 eV, it missed the refractive index measured below the gap by 3% on average, while Abbe numbers were about a quarter too high, and absorption near the edge was often only half the measured."}, "notes": ["Local fields would lower the index and the absorption most for light polarised perpendicular to its layers. In our tests on four layered semiconductors, that index less the one within the layers was 0.2 to 0.6 too high, so a large birefringence may be half the real one, and a small one many times too small or of the wrong sign. r²SCAN+rVV10 misplaces the f levels of La, so the transitions from or to them are unreliable.", "The onsets share the error of HSE06's gap. In our tests on 31 oxides and halides of Zn, Cd, Ga, In, Ge, Sn or Sb, HSE06's gap was nearly always narrower than the measured one, by 0.55 eV on average.", "Coordinates of k are in the reciprocal axes of the conventional cell.", "The remaining notes are on the crystal's structure and ground state.", "The gap of a halide in r²SCAN+rVV10 is typically 25 to 35% too narrow, by our tests."], "caution": "Some of these results are doubtful; see the notes after them.", "values": {"refractive_index_at_long_wavelengths": 2.12, "electronic_permittivity": 4.47, "refractive_index_at_589_nm": 2.21, "refractive_index_at_589_nm_by_polarisation": {"at 38° from c": 2.09, "along b": 2.25, "at 39° from a": 2.28}, "birefringence_at_long_wavelengths": 0.149, "birefringence_at_589_nm": 0.184, "abbe_number": 15, "onset_of_direct_absorption_at_1_per_μm_eV": 3.43, "onset_above_band_gap_eV": 0.23, "onset_of_direct_absorption_at_10_per_μm_eV": 3.61, "direct_absorption_at_589_nm_per_μm": 0, "efficiency_of_an_ideal_solar_cell_0.5_μm_thick_by_direct_absorption_percent": 1.5}, "structure": {"cell": {"a": 21.644, "b": 4.271, "c": 7.728, "beta": 90.85}, "sites": [["La", "4i", 0.3395, 0, 0.6716], ["Sn", "2a", 0, 0, 0], ["Br", "4i", 0.1084, 0, 0.5445], ["Br", "4i", 0.1385, 0, 0.0383], ["Br", "4i", 0.264, 0, 0.3126], ["Br", "4i", 0.4824, 0, 0.7404]], "relaxed_in": "r²SCAN+rVV10", "starting_structure": "a calculated one from the Alexandria database"}, "ground_state": {"method": "r²SCAN+rVV10", "program": "dft", "energy_above_hull_meV_per_atom": 45, "magnetic_order": "none"}, "notes_on_the_results": {"notes": ["Every transition is moved up by 0.58 eV, which makes the least direct gap 3.38 eV, as in HSE06. The band gap in HSE06 is 3.20 eV, and without phonons nothing is absorbed between the two.", "The transition across r²SCAN+rVV10's least direct gap, at a point near k = (0.54, 0, 0.18), is weak: its Kane energy 2|p|²/m is 0.13 eV, as a mean over polarisations. The first transition at that point whose mean Kane energy is 1 eV or more lies 1.43 eV higher.", "Some polarisation reaches 1 per μm at 3.39 eV, and at 3.47 eV all of them do, a spread of 0.09 eV. The first polarisation lies at 25° from c and the last at 36° from a, 79° apart.", "Up to 10 eV, the mean ε₂, smoothed by 0.1 eV, has peaks of 1.8 at 3.7 eV, 5.6 at 4.8 eV, 6.7 at 5.7 eV and 6.3 at 7.1 eV.", "Spin–orbit coupling, which is left out, narrows the least direct gap by 0.06 eV, and may move the onsets by as much."]}, "run_times": {"this_property": ["HSE06 single point with band energies (11 atoms, 36 k-points, bands at 6 k-points): 14 s on 16 vCPUs (AMD EPYC).", "r²SCAN+rVV10 single point with independent-particle optics (11 atoms, 60 k-points, 30-point k-mesh for the optics, 132 bands, k·p interpolation between the k-points): 2.3 min on 4 vCPUs (Intel Xeon).", "r²SCAN+rVV10 single point with independent-particle optics (11 atoms, 60 k-points, 1 k-point for the optics, 50 empty bands): 65 s on 4 vCPUs (Intel Xeon).", "Together these used 17 vCPU-minutes."]}}